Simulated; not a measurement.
{"formula": "Sn5SeS4", "space_group": "C2/m", "property": "lattice thermal conductivity", "of": {"temperature_K": 300}, "method": {"name": "the phonons' Boltzmann equation by relaxation times, with three-phonon and isotope scattering but none by electrons, and wave-like tunnelling between branches, on forces from r²SCAN+rVV10", "program": "The DFT code and phono3py 4.13, with our own scripts for the force constants", "known_error": "In our tests near 300 K, some in PBEsol, crystals that were too anharmonic for this method or had imaginary modes came out at 0.3 to 4 times the measured value."}, "notes": ["Se and S are ordered here on sites with like surroundings, over which a real sample may mix them at random. The conductivity is the ordered model's. Scattering by disorder is left out, so the disordered alloy's may be several times lower, above all where it mixes unlike masses.", "An element's sites are numbered in the order in which the structure lists them.", "The supercells' electrons are smeared by 0.2 eV, which weakens any anomaly that comes from the Fermi surface.", "Wavevectors q are in the reciprocal axes of the conventional cell.", "The values leave out spin–orbit coupling.", "The remaining notes are on the crystal's structure and ground state.", "The ground state's two gaps alone don't show whether spin–orbit coupling has inverted the bands."], "caution": "Some of these results are doubtful; see the notes after them.", "values": {"conductivity_W_per_m_K": null}, "structure": {"cell": {"a": 13.652, "b": 4.116, "c": 10.084, "beta": 119.44}, "sites": [["Sn", "2a", 0, 0, 0], ["Sn", "4i", 0.2024, 0, 0.8048], ["Sn", "4i", 0.3973, 0, 0.6065], ["Se", "2c", 0, 0, 0.5], ["S", "4i", 0.2015, 0, 0.2948], ["S", "4i", 0.4044, 0, 0.1044]], "relaxed_in": "r²SCAN+rVV10", "starting_structure": "a calculated one from the Alexandria database"}, "ground_state": {"method": "r²SCAN+rVV10", "program": "dft", "energy_above_hull_meV_per_atom": 84, "magnetic_order": "none"}, "notes_on_the_results": {"notes": ["The conductivity isn't settled, since the fitted force constants give imaginary phonons, among them one of 74i cm⁻¹ at q = (1/2, 1/2, 0) (in the Brillouin zone of C2/m), with 59% of its kinetic energy on S (34% on S2 and 25% on S1) and 33% on Sn (15% on Sn2 and 10% on Sn3). That may be the fit's error or a real instability.", "With the imaginary modes simply left out, phono3py gives 1.2 W/(m K) at 300 K, as a mean over directions, with principal values from 1.2 to 1.3. That is by relaxation times and tunnelling, and without four-phonon scattering. It may be far off, and counts as no value. In our test in DFT, five real crystals with modes of up to 110i cm⁻¹ came out at 0.3 to 1.9 times their measured conductivities.", "In r²SCAN+rVV10 the crystal has no gap, or one of under 0.1 eV. Heat that electrons carry, which is most of a good metal's, is left out, and so is their scattering of phonons. In our test, InAs, InSb and black phosphorus, whose calculated gaps are under 0.1 eV, came within 13% of their measured conductivities. Cu, TiC and θ-TaN came within 15% of the lattice's part in published calculations that have that scattering, but W was 4 times as high. Al was about 2 to 3.5 times as high as published even without it. TiN, HfN, TaC and NbC, which were checked for their high values, were 4 to 9 times as high as published lattice parts.", "Its harmonic spectrum, by frozen waves, leaves it unsettled whether any mode is imaginary. The lowest came out at 83i cm⁻¹ at the zone-boundary point q = (1, 0, 0). This metal's bands cross so steeply that the k-mesh of its ground state shows a gap. In our test on such a metal, KMo₃Se₃, a strongly imaginary mode vanished with three times the k-points along its chains.", "The remaining notes are on the crystal's structure and ground state.", "The ground state's bands, in r²SCAN+rVV10, touch or overlap only slightly, and that functional can close a real gap."]}, "run_times": {"this_property": ["Drawing of randomly displaced supercells: 1 s on 4 vCPUs (Intel Xeon).", "r²SCAN+rVV10 single point, 146 runs: from 11 s (30 atoms, 24 k-points) to 47 s (50 atoms, 40 k-points) on 16 vCPUs (AMD EPYC), summing to 55 min.", "phono3py, harmonic phonons, after a fit of force constants to given forces (10 atoms, 1,050 q-points): 62 s on 16 vCPUs (AMD EPYC).", "phono3py, phonon Boltzmann transport by relaxation times with three-phonon scattering, after a fit of force constants to given forces (10 atoms, 1,050 q-points): 4.1 min on 16 vCPUs (AMD EPYC).", "Together these used 16 vCPU-hours."]}}